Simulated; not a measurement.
{"series": "Ge (in place of Si) paired with another guest in NiSi", "what_changes": "the other guest", "about": "These values are gathered from the members' own records, and the series may have further members that aren't given here. A pair of members is compared in the methods that have both. The methods disagree on it if two put it in opposite orders, each by more than any stated margin, and it's otherwise too close to tell if one is within that margin. Signs are counted likewise. A percentage is null where the mean size is within the margin. Agreement between methods doesn't show that they're right.", "quantities": [{"quantity": "the greatest binding energy among the forms calculated, positive where the two attract, in eV", "methods_and_checks": ["Plane-wave PAW DFT in VASP 6.6.1, at 0 K and with no zero-point energy, in one periodic supercell of the ideal crystal. The learned potential PET-MAD proposed starts, and r²SCAN relaxed them. PBEsol and RPBE are single points on those structures, scaled to each one's own volume, and might themselves prefer others. All three share r²SCAN's corrections for a denser k-mesh and for elastic images. Against five measured pairs of substitutional metals in Cu and Ag, r²SCAN's mean error is 0.03 eV (29%), and it missed our mark on their differences, so close members may be out of order. It binds six measured pairs with interstitial guests in Nb and Ta 8 to 80% too weakly, which met our mark for two interstitials, and missed it for an interstitial with a substitutional guest. Compounds haven't been checked. In three tests in Al and Cu, a larger cell moved r²SCAN's values by 0.001 to 0.08 eV (2 to 60%)."], "members": [{"member": "C (off-centre in a vacancy of Ni)", "note": "r²SCAN's are 3.04 Å apart. Its own record lists doubts.", "r²SCAN": 0.142, "PBEsol": 0.154, "RPBE": 0.15}, {"member": "O (off-centre in a vacancy of Ni)", "note": "r²SCAN's are 2.95 Å apart. Its own record lists doubts.", "r²SCAN": 0.277, "PBEsol": 0.27, "RPBE": 0.278}], "agreement": {"margin": 0.02, "all methods": {"on_each_member's_sign": {"agree": 2, "disagree": 0}, "on_each_pair's_order": {"agree": 1, "disagree": 0}}, "PBEsol against r²SCAN": {"on_each_member's_sign": {"agree": 2, "disagree": 0}, "on_each_pair's_order": {"agree": 1, "disagree": 0}, "mean_difference": 0.0025, "mean_absolute_difference_as_percent_of_the_mean_size": 4.5, "mean_absolute_difference_in_changes_between_members_as_percent_of_their_mean_size": 14.1}, "RPBE against r²SCAN": {"on_each_member's_sign": {"agree": 2, "disagree": 0}, "on_each_pair's_order": {"agree": 1, "disagree": 0}, "mean_difference": 0.0045, "mean_absolute_difference_as_percent_of_the_mean_size": 2.1, "mean_absolute_difference_in_changes_between_members_as_percent_of_their_mean_size": 5.2}}}, {"quantity": "the binding energy of the closest form calculated (r²SCAN's lowest of any within 0.15 Å of the least distance), positive where the two attract, in eV", "methods_and_checks": ["Plane-wave PAW DFT in VASP 6.6.1, at 0 K and with no zero-point energy, in one periodic supercell of the ideal crystal. The learned potential PET-MAD proposed starts, and r²SCAN relaxed them. PBEsol and RPBE are single points on those structures, scaled to each one's own volume, and might themselves prefer others. All three share r²SCAN's corrections for a denser k-mesh and for elastic images. Against five measured pairs of substitutional metals in Cu and Ag, r²SCAN's mean error is 0.03 eV (29%), and it missed our mark on their differences, so close members may be out of order. It binds six measured pairs with interstitial guests in Nb and Ta 8 to 80% too weakly, which met our mark for two interstitials, and missed it for an interstitial with a substitutional guest. Compounds haven't been checked. In three tests in Al and Cu, a larger cell moved r²SCAN's values by 0.001 to 0.08 eV (2 to 60%)."], "members": [{"member": "C (off-centre in a vacancy of Ni)", "note": "r²SCAN's are 2.01 Å apart. Its own record lists doubts.", "r²SCAN": -0.039, "PBEsol": -0.032, "RPBE": -0.017}, {"member": "O (off-centre in a vacancy of Ni)", "note": "r²SCAN's are 2.95 Å apart. Its own record lists doubts.", "r²SCAN": 0.277, "PBEsol": 0.27, "RPBE": 0.278}], "agreement": {"margin": 0.02, "all methods": {"on_each_member's_sign": {"agree": 1, "disagree": 0, "too_close_to_tell": 1}, "on_each_pair's_order": {"agree": 1, "disagree": 0}}, "PBEsol against r²SCAN": {"on_each_member's_sign": {"agree": 2, "disagree": 0}, "on_each_pair's_order": {"agree": 1, "disagree": 0}, "mean_difference": 0.0, "mean_absolute_difference_as_percent_of_the_mean_size": 4.4, "mean_absolute_difference_in_changes_between_members_as_percent_of_their_mean_size": 4.4}, "RPBE against r²SCAN": {"on_each_member's_sign": {"agree": 1, "disagree": 0, "too_close_to_tell": 1}, "on_each_pair's_order": {"agree": 1, "disagree": 0}, "mean_difference": 0.0115, "mean_absolute_difference_as_percent_of_the_mean_size": 7.3, "mean_absolute_difference_in_changes_between_members_as_percent_of_their_mean_size": 6.6}}}]}